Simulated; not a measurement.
{"formula": "Tl2PaCl6", "space_group": "P2_1/c", "property": "altermagnetism and spin splitting", "method": {"name": "r²SCAN+rVV10", "program": "dft", "known_error": "Its classing of a given order agreed with a second analysis for all 137 antiferromagnets in our tests, and r²SCAN overstated the largest splitting by 40% in the one metal that we set against photoemission (Yang et al., arXiv:2405.12575)."}, "notes": ["These values belong to the calculated collinear order, which may well not be the real one, and another order would have others.", "The splittings leave out spin–orbit coupling, and are between each band and the same band of the other spin at its k-point. A mean splitting is over a mesh of 251 k-points that is skewed to keep off the planes where symmetry allows no splitting. Bands are paired in order of energy, which understates a splitting where they cross.", "The remaining notes are on the crystal's structure and ground state.", "Few compounds of Pa have been made, so a missing competing phase is likelier than usual.", "A partly filled 5f shell has several states in r²SCAN, and a calculation can end in one that is up to 0.1 eV per atom above the lowest, with another gap and another ranking of the magnetic orders.", "The moments on protactinium are the spins alone, without the orbital moment, which opposes the spin and is usually as large or larger. The real moments on protactinium, and their order, may be quite different, or they may vanish.", "r²SCAN puts the filled 5f levels of protactinium too high and the empty ones too low, so the real gap may be much wider than r²SCAN's, as it was by 1.5 to 2 eV in our tests of three dioxides.", "With spin–orbit coupling a gap in r²SCAN+rVV10 is usually too narrow, so it needn't be nearer the real one than the gap without.", "r²SCAN+rVV10 can choose the wrong magnetic order, or give one to a crystal that really has none."], "caution": "Some of these results are doubtful; see the notes after them.", "structure": {"cell": {"a": 7.184, "b": 7.418, "c": 12.395, "beta": 124.42}, "sites": [["Tl", "4e", 0.2699, 0.0623, 0.7531], ["Pa", "2a", 0, 0, 0], ["Cl", "4e", 0.1788, 0.0081, 0.2536], ["Cl", "4e", 0.2355, 0.7058, 0.0351], ["Cl", "4e", 0.3356, 0.2014, 0.0368]], "relaxed_in": "r²SCAN+rVV10", "starting_structure": "a calculated one from the Alexandria database"}, "values": {"is_altermagnet": true, "largest_spin_moment_within_a_sphere_μB": 0.91, "wave_type": "d", "mean_splitting_in_the_top_1_eV_of_filled_states_eV": 0.001, "mean_splitting_in_the_bottom_1_eV_of_empty_states_eV": 0.005, "largest_splitting_in_those_filled_states_eV": 0.002, "is_clearly_below_other_sorts_of_order": false, "best_other_order_less_best_altermagnet_meV_per_magnetic_atom": 0.0}, "ground_state": {"method": "r²SCAN+rVV10", "program": "dft", "energy_above_hull_meV_per_atom": 0, "magnetic_order": "antiferromagnetic", "kind_of_order_is_decided_in_this_method": false}, "notes_on_the_results": {"notes": ["In the calculated order, spins are parallel out to 7.18 Å, and opposed in all of the Pa–Pa pairs at 7.22 Å and in all at 7.31 Å. The real crystal's pattern can be another.", "It is an altermagnet, of d-wave type. No translation or inversion takes one spin's atoms to the other's, but a twofold screw rotation does. So the two spins' bands are split, with a sign that changes across two surfaces through Γ. Of the orders that were searched, the best that isn't an altermagnet lies within 0.5 meV per Pa of it, which is too close to rank. That compares the best order of each sort on the structure and k-points of the search's rougher runs, and so leaves out what each gains by relaxing. An order that alternates from cell to cell is no altermagnet. For each of the 7 distinct ways to double the cell, the one that is most like this order was also run, with no atom moved from this order's own relaxed structure. The lowest of those, which alternates across the (1 1 −1) planes, lies within 0.5 meV per Pa of it, which is too close to rank. The energy that is given for the best other order counts the lowest of the doubled cells too.", "The remaining notes are on the crystal's structure and ground state.", "The crystal's relaxation moved far from the starting structure.", "The magnetic order is undecided, since the lowest states are too close to rank with confidence. The spins lie 7.2 Å or more apart and hardly couple, so they would be paramagnetic at all but the lowest temperatures.", "The gap depends on the order: in r²SCAN+rVV10 and on the same k-points, another state, with a net moment of 1.0 μB per formula unit, has a gap that is 0.07 eV narrower."]}, "run_times": {"this_property": ["r²SCAN+rVV10 single point with band energies (18 atoms, 72 k-points, bands at 125 k-points, spin-polarised): 65 s on 16 vCPUs (Intel Xeon).", "r²SCAN+rVV10 single point, 8 runs (spin-polarised): from 15 s (18 atoms, 32 k-points) to 50 s (36 atoms, 16 k-points) on 16 vCPUs (Intel Xeon), summing to 4.1 min.", "Together these used 83 vCPU-minutes."]}}